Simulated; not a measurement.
{"formula": "Ag6Au3Sn", "space_group": "P2_1/m", "property": "plasma frequency and Fermi velocity", "method": {"name": "r²SCAN", "program": "The DFT code and BoltzTraP2 26.3.1", "known_error": "In our tests on 28 metals, its plasma frequencies missed the measured ones by 13% in the median and were mostly too high, most of all in the magnets Fe and FeSn, at 1.7 and 2.6 times the measured."}, "notes": ["BoltzTraP2 interpolated the bands from 9046 irreducible k-points. The sums over the Fermi surface are at 300 K, without spin–orbit coupling. The plasma frequency is Drude's, unscreened. All electrons are taken to have one mean free path λ, which isn't calculated. Correlations that make electrons heavier are left out."], "values": {"plasma_frequency_eV": 5.71, "rms_fermi_velocity_1e5_m_per_s": 9.02, "resistivity_times_mean_free_path_1e-16_ohm_m2": 14.3, "lowest_plasma_frequency_eV": 5.31, "highest_plasma_frequency_eV": 6.21, "resistivity_times_mean_free_path_along_best_axis_1e-16_ohm_m2": 12.2, "resistivity_times_mean_free_path_along_worst_axis_1e-16_ohm_m2": 16.7}, "structure": {"cell": {"a": 9.282, "b": 4.172, "c": 9.305, "beta": 90.11}, "sites": [["Ag", "2e", 0.0029, 0.25, 0.259], ["Ag", "2e", 0.2013, 0.25, 0.6417], ["Ag", "2e", 0.404, 0.25, 0.0505], ["Ag", "2e", 0.5989, 0.25, 0.4524], ["Ag", "2e", 0.6924, 0.25, 0.1584], ["Ag", "2e", 0.7946, 0.25, 0.8464], ["Au", "2e", 0.3037, 0.25, 0.3501], ["Au", "2e", 0.5001, 0.25, 0.7483], ["Au", "2e", 0.8973, 0.25, 0.5494], ["Sn", "2e", 0.1115, 0.25, 0.9413]], "relaxed_in": "r²SCAN", "starting_structure": "a calculated one from the Alexandria database"}, "ground_state": {"method": "r²SCAN", "program": "dft", "energy_above_hull_meV_per_atom": 50, "magnetic_order": "none"}, "notes_on_the_results": {"notes": ["The plasma frequency is 6.21 eV along b, 5.58 at 12° from [10−1] and 5.31 at 12° from [101], with a root mean square of 5.71. On their own k-mesh, these sums have 0.28 states per eV and atom at the Fermi level.", "The resistivity times λ is 12.2 × 10⁻¹⁶ Ω m² along b, 14.7 at 11° from [10−1] and 16.7 at 11° from [101], with a harmonic mean of 14.3."]}, "run_times": {"this_property": ["r²SCAN single point with band energies, 36 runs (20 atoms, 126 k-points): from 31 s (bands at 65 k-points) to 2.8 min (bands at 502 k-points) on 16 vCPUs, summing to 57 min.", "BoltzTraP2, band interpolation and Boltzmann transport, 4 runs (20 atoms): from 3 s (8 bands, 65 irreducible k-points) to 12 s (9 bands, 1,150 irreducible k-points) on 4 vCPUs (AMD EPYC), summing to 29 s.", "BoltzTraP2, band interpolation and Boltzmann transport, 2 runs (20 atoms, 9 bands): 32 s (3,232 irreducible k-points) and 3.8 min (9,046 irreducible k-points) on 32 vCPUs (AMD EPYC).", "Together these used 18 vCPU-hours."]}}